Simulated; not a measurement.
{"formula": "Sr6GeO8", "space_group": "Fm-3m", "property": "surface energy and band edges", "of": {"face": "(1 0 0)", "terminations": ["O, with Sr4O2 at 0.51 Å beneath it as cut", "Sr2GeO4, with O at 2.00 Å beneath it as cut"]}, "method": {"name": "r²SCAN on a slab, with HSE06 for the band edges that are marked so", "program": "dft", "known_error": "In our tests on ten faces, ionisation energies were on average 0.4 eV off in HSE06 and 0.8 in r²SCAN, and up to 1.1 and 1.7 too low (MgO), and seven faces' affinities 0.3 and 0.4 eV off on average, and up to 0.9 and 1.2; the surface energy is untested."}, "notes": ["The band edges are the crystal's own, and leave out the face's states in the gap, which either side may hold.", "The cut breaks 12.0 Sr–O (2.50 to 2.56 Å) and 2.0 Ge–O (2.00 Å) bonds per nm², for the two new faces together.", "The slab's two sides differ, so its energy and stress are their means, and any pair of numbers is in the order of the terminations.", "The slab is bare and stoichiometric. A learned potential (PET-OMat) chose its cut and starting positions, from which r²SCAN relaxed it, with its middle held. A reconstruction may have been missed.", "The remaining notes are on the crystal's structure and ground state.", "The gap in r²SCAN is typically 20 to 30% too narrow, by our tests."], "values": {"mean_surface_energy_J_per_m2": 0.45, "ionisation_energy_eV": [3.64, 4.1], "electron_affinity_eV": [1.56, 2.02], "ionisation_energy_hse06_eV": [4.34, 4.82], "electron_affinity_hse06_eV": [1.17, 1.64], "filled_surface_states_above_valence_top_eV": 0.36, "mean_tensile_surface_stress_averaged_over_directions_N_per_m": 1.1, "outer_atoms_move_out_from_slab_middle_A": [{"O": -0.5}, {"Sr": 0.13, "Ge": -0.39, "O": -0.11}]}, "structure": {"cell": {"a": 10.017}, "sites": [["Sr", "24d", 0, 0.25, 0.25], ["Ge", "4a", 0, 0, 0], ["O", "8c", 0.25, 0.25, 0.25], ["O", "24e", 0.1994, 0, 0]], "relaxed_in": "r²SCAN", "starting_structure": "a guess, made by putting other elements into a structure that a learned potential had relaxed, and scaling its cell", "slab": {"atoms": 60, "thickness_A": 20.0, "surface_cell": {"a": 7.08, "b": 7.08, "gamma": 90.0}}}, "ground_state": {"method": "r²SCAN", "program": "dft", "energy_above_hull_meV_per_atom": 143, "magnetic_order": "none"}, "run_times": {"this_property": ["The learned potential PET-OMat, first guess at the structure, which DFT may not use (15 atoms): 8 s on 4 vCPUs (AMD EPYC).", "The learned potential PET-OMat, screening and relaxations of candidate slabs, 3 runs: from 7 s (at most 128 atoms) to 4.0 min (at most 128 atoms, 8 faces) on 16 vCPUs, summing to 6.5 min.", "r²SCAN single point, 5 runs: from 17 s (60 atoms, 9 k-points, cell with vacuum) to 2.4 min (210 atoms, 2 k-points, cell with vacuum) on 16 vCPUs (AMD EPYC), summing to 6.1 min.", "r²SCAN single point, 4 runs: from 10 s (15 atoms, 45 k-points) to 35 s (45 atoms, 9 k-points, cell with vacuum) on 4 vCPUs (AMD EPYC), summing to 88 s.", "r²SCAN single point, 2 runs (210 atoms, 18 k-points, cell with vacuum): 12 to 13 min each on 32 vCPUs (AMD EPYC).", "r²SCAN relaxation in a fixed cell, 2 runs (9 k-points, cell with vacuum): 22 s (60 atoms, 5 steps) and 24 s (45 atoms, 6 steps) on 16 vCPUs (AMD EPYC).", "r²SCAN single point with band energies (60 atoms, 9 k-points, bands at 10 k-points, cell with vacuum): 26 s on 16 vCPUs (AMD EPYC).", "r²SCAN single point with band energies, 2 runs (15 atoms, bands at 1 k-point): 5 s (3×3×3 k-mesh) and 7 s (4×4×4 k-mesh) on 4 vCPUs (AMD EPYC).", "HSE06 single point (15 atoms, 4×4×4 k-mesh): 15 s on 16 vCPUs (AMD EPYC).", "HSE06 single point (45 atoms, 4 k-points, cell with vacuum): 34 s on 16 vCPUs (AMD EPYC).", "Together these used 17 vCPU-hours.", "These runs were for 3 cuts of its faces together."]}}